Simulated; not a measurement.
{"formula": "Zn2SeS", "space_group": "P-4m2", "property": "point defect", "of": {"defect": "Se on S's site"}, "method": {"name": "r²SCAN supercell at one k-point, searched from several starting structures in PBEsol, corrected for its size, and set against HSE06's band edges", "program": "VASP 6.6.1, with our DFT code for the band edges and the permittivity, and pydefect 0.10.1 for the correction", "known_error": "This sort of defect wasn't checked systematically, but donors' levels deeper than 0.1 eV were 0.4 eV from measured ones on average, and anion vacancies' 0.6 eV; formation energies were 0.5 eV off for Schottky and Frenkel pairs, nearly all in halides, and a like calculation of neutral oxygen vacancies was 0.8 eV off."}, "notes": ["An electron that might trap itself beside it wasn't sought. Only the nearest neighbours are listed, so longer bonds may be left out. HSE06 often makes so wide a gap too narrow, by a few tenths of an eV or, in the widest, by over 2 eV, so levels may lie further from one edge or both than is given, and one just inside the true gap may be missed. The edges' error also passes into the formation energies of charged states, and of those with a shallow or localised carrier.", "The remaining notes are on the crystal's structure and ground state.", "The gap in r²SCAN is typically 20 to 30% too narrow, by our tests."], "caution": "Some of these results are doubtful; see the notes after them.", "structure": {"cell": {"a": 3.909, "c": 5.527}, "sites": [["Zn", "2g", 0, 0.5, 0.2629], ["Se", "1a", 0, 0, 0], ["S", "1c", 0.5, 0.5, 0.5]], "relaxed_in": "r²SCAN", "starting_structure": "a calculated one from the Materials Project"}, "values": {"host_band_gap_eV": 2.76, "stable_charges": [0], "transition_levels": [], "formation_energy_with_fermi_level_at_valence_band_top_eV": {"0": 0.02}, "formation_energy_with_fermi_level_in_mid_gap_eV": 0.02, "growth_for_these_energies": {"favours_the_defect": "most", "chemical_potentials_from_elements_at_0_K_eV": {"Se": 0.0, "S": -0.26}, "in_equilibrium_with": ["the phases into which the crystal would decompose, in its place", "solid ZnS from the Materials Project", "solid ZnSe from the Materials Project"]}}, "ground_state": {"method": "r²SCAN", "program": "our DFT code", "energy_above_hull_meV_per_atom": 10, "magnetic_order": "none"}, "notes_on_the_results": {"notes": ["Charges from +2 to −2 were calculated, in a supercell of 48 atoms whose images lie 10.3 Å apart. There, at one mean-value k-point, away from Γ, VASP relaxed 15 defect structures with PBEsol, and then, with r²SCAN, the best at each charge that the defect held. A relaxation stops, often at its first step in the second functional, once it is predicted to gain under 4 meV more in the first or 8 meV in the second, and that gain is counted. One that runs out of steps may have up to 50 meV left. The size correction (after Kumagai and Oba) uses a static permittivity of 9.0.", "Aligned by the mean electrostatic potential, HSE06's valence-band top lies 0.38 eV below r²SCAN's, and its conduction-band bottom 0.21 eV above r²SCAN's, whose gap is 2.16 eV with the supercell's settings. Unless it is said below, a deep level stays put while those edges move, so its depth changes by that edge's shift.", "The defect is neutral at every Fermi level, with no level in the gap.", "At a charge of 0, it has 4 Zn at 2.44 Å, where S had 4 Zn at 2.35 Å.", "These energies put the crystal 10 meV per atom above its competing phases of other formulas, which is within the functional's error, so it is taken as level with them, which narrows the chemical potentials' range or fixes them.", "With the Fermi level at the valence-band top, the formation energy is 1.22 eV at a charge of +2. By these runs that charge is never stable, and in a larger cell the defect may not keep it."]}, "run_times": {"this_property": ["Our DFT code, r²SCAN single point (4 atoms, 96 k-points): 10 s on 4 vCPUs (AMD EPYC 7R43).", "Our DFT code, HSE06 single point (4 atoms, 108 k-points): 9 s on 16 vCPUs (Intel Xeon).", "Our DFT code, r²SCAN single point with band energies (4 atoms, 216 k-points, bands at 4 k-points): 4 s on 4 vCPUs (AMD EPYC 9R45).", "Our DFT code, r²SCAN DFPT Γ-point phonons, permittivity and Born charges with their ground state (4 atoms, 245 k-points, further k-points of its own for the field's response): 20 s on 4 vCPUs (AMD EPYC 9R45).", "pydefect, finite-size charge corrections, 13 runs: 2 s each on 4 vCPUs, summing to 26 s.", "Its runs, timed or not, include those on the perfect crystal, and any on an element, but not those behind its hull of competing phases."]}}